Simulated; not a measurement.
{"formula": "Mn5Ge3", "space_group": "C2/c", "property": "electric field gradients and quadrupole couplings", "method": {"name": "r²SCAN", "program": "dft", "known_error": "In our tests on 74 crystals, none a known magnet or with a U, 83 quadrupole couplings lay typically 10% from the measured ones, but small ones can be far off, and in four salts with nearly degenerate d orbitals Fe's Mössbauer splittings were mostly 1.6 to 3 times too large."}, "notes": ["The gradients are for atoms at rest. Vzz is the tensor's principal value of largest size. A coupling is the size of eQVzz/h, for the isotope's tabulated quadrupole moment Q (Stone, IAEA, INDC(NDS)-0833, 2021). A site's number counts its element's sites in the structure's order.", "The gradients are those of the magnetic state, whose order, uneven filling of the orbitals or slight distortion can give a site a gradient or an asymmetry that the structure's symmetry forbids. Where it makes a site's atoms differ, the largest is given. An NQR line leaves out the hyperfine field of that order, which would split it.", "The remaining notes are on the crystal's structure and ground state.", "r²SCAN can give a metal moments that are too large, or that the real one lacks, and can choose the wrong order.", "r²SCAN's large moments on Mn made several metals' volumes over 5% too large in our tests."], "caution": "Some of these results are doubtful; see the notes after them.", "structure": {"cell": {"a": 11.656, "b": 7.488, "c": 6.652, "beta": 124.32}, "sites": [["Mn", "4c", 0.25, 0.25, 0], ["Mn", "8f", 0.0853, 0.1913, 0.1628], ["Mn", "8f", 0.1284, 0.4273, 0.5332], ["Ge", "4e", 0, 0.6779, 0.25], ["Ge", "8f", 0.1827, 0.086, 0.5901]], "relaxed_in": "r²SCAN", "starting_structure": "a guess, made by putting other elements into another crystal's structure, and relaxing or resizing it with learned potentials"}, "values": {"sites": {"Mn1": {"Vzz_1e21_V_per_m2": 4.4, "asymmetry": 0.74, "Vzz_axis": "at 69° to its shortest bond (to Ge)", "isotope": "55Mn", "quadrupole_coupling_size_MHz": 35.1, "highest_NQR_line_MHz": 9.71}, "Mn2": {"Vzz_1e21_V_per_m2": -3.97, "asymmetry": 0.68, "Vzz_axis": "at 82° to its shortest bond (to Ge)", "isotope": "55Mn", "quadrupole_coupling_size_MHz": 31.7, "highest_NQR_line_MHz": 8.84}, "Mn3": {"Vzz_1e21_V_per_m2": 2.89, "asymmetry": 0.63, "Vzz_axis": "at 86° to its shortest bond (to Ge)", "isotope": "55Mn", "quadrupole_coupling_size_MHz": 23.1, "highest_NQR_line_MHz": 6.49}, "Ge1": {"Vzz_1e21_V_per_m2": -8.33, "asymmetry": 0.01, "isotope": "73Ge", "quadrupole_coupling_size_MHz": 39.5, "highest_NQR_line_MHz": 6.58}, "Ge2": {"Vzz_1e21_V_per_m2": -6.41, "asymmetry": 0.56, "isotope": "73Ge", "quadrupole_coupling_size_MHz": 30.4, "highest_NQR_line_MHz": 4.94}}}, "ground_state": {"method": "r²SCAN", "program": "dft", "energy_above_hull_meV_per_atom": 63, "magnetic_order": "ferromagnetic"}, "notes_on_the_results": {"notes": ["By Löwdin's projections, Mn1's d orbitals hold 5.71 electrons, and dxy + dx²−y² − (dxz + dyz)/2 − dz² is +0.08, with z along the axis of Vzz; Mn2's d orbitals hold 5.69 electrons, and dxy + dx²−y² − (dxz + dyz)/2 − dz² is −0.11, with z along the axis of Vzz; Mn3's d orbitals hold 5.74 electrons, and dxy + dx²−y² − (dxz + dyz)/2 − dz² is +0.08, with z along the axis of Vzz. These counts move charge from anions to cations, so they compare only between sites with like neighbours, and to about 0.03 electron. A positive imbalance makes Vzz more positive, but uneven p orbitals, which aren't counted, often outweigh it.", "At Ge1 and Ge2, a coarser mesh of k-points may change the gradient by up to a quarter, or by 0.04 × 10²¹ V/m² where it is small.", "The remaining notes are on the crystal's structure and ground state.", "The crystal lies 63 meV per atom above another structure of this formula, one from the Materials Project in space group P6_3/mcm."]}, "run_times": {"this_property": ["r²SCAN single point with electric field gradients, 2 runs (16 atoms, spin-polarised): 85 s (392 k-points) and 2.2 min (810 k-points) on 16 vCPUs (AMD EPYC).", "r²SCAN single point (16 atoms, 384 k-points, spin-polarised): 1.7 min on 16 vCPUs (AMD EPYC).", "Together these used 85 vCPU-minutes."]}}